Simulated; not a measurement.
{"formula": "Li2Se", "space_group": "Fm-3m", "property": "the formation energy and the cohesive energy", "method": {"name": "the RPA on formation and cohesion, starting from the crystal as relaxed in r²SCAN", "program": "VASP 6.6.1", "as_run": ["VASP calculated the energy by the RPA, with exact exchange, on r²SCAN's orbitals, for the structure that r²SCAN relaxed, and moved no atom."], "by_quantity": ["formation energy, cohesive energy: RPA"], "in_general": "Exact exchange plus correlation in the random-phase approximation (RPA), on r²SCAN's orbitals, for the relaxed crystal, its elements and most free atoms, without vibrations. It takes metals and magnets. In our tests it missed 41 measured formation enthalpies by 0.05 eV per atom on average, and r²SCAN by 0.07. Twelve light insulators' cohesive energies were 0.1 to 0.4 eV per atom below the measurements in Goldzak et al. (2022). VASP gives the exchange and correlation energies. In a second check, our DFT code repeats them for the crystal and most elements, but no free atom. Our own scripts combine and extrapolate runs with several cutoffs, k-meshes, boxes and frozen cores.", "caveats": ["The error is judged from the changes with the k-mesh and from tests against a second program. The cohesive energy's error also has an allowance for the free atoms, which is largest, and partly a guess, for an open d shell. Both errors leave out the RPA's own error.", "The RPA's orbitals, r²SCAN's and not PBEsol's, were chosen here partly because they matched measured energies and volumes slightly better, in tests that may have included this crystal."]}, "notes": ["VASP calculated the energy by the RPA, with exact exchange, on r²SCAN's orbitals, for the structure that r²SCAN relaxed, and moved no atom.", "The error is judged from the changes with the k-mesh and from tests against a second program. The cohesive energy's error also has an allowance for the free atoms, which is largest, and partly a guess, for an open d shell. Both errors leave out the RPA's own error. Between two forms of one formula the elements cancel, which usually leaves an error of 0.01 to 0.025 eV per atom. The calculations went as far as 125 k-points for Li₂Se."], "values": {"formation_energy_by_the_RPA_in_eV_per_atom": -1.46, "cohesive_energy_by_the_RPA_in_eV_per_atom": 3.2}, "structure": {"cell": {"a": 5.985}, "sites": [["Li", "8c", 0.25, 0.25, 0.25], ["Se", "4a", 0, 0, 0]], "relaxed_in": "r²SCAN", "starting_structure": "a measured one from the Crystallography Open Database"}, "notes_on_the_results": {"notes": ["Formation energy by the RPA: −1.46 ± 0.03 eV per atom, from bcc Li (space group Im-3m) and trigonal Se (space group P3_121), whose energies were found beforehand. Solid Li and Se are as r²SCAN+rVV10 relaxed them.", "r²SCAN itself gives a formation energy of −1.429 eV per atom.", "Cohesive energy by the RPA: 3.20 ± 0.05 eV per atom, from free atoms, without zero-point motion. For comparison, it gives 1.43 for bcc Li and 2.37 for trigonal Se, in eV per atom.", "r²SCAN itself gives a cohesive energy of 3.32 eV per atom. On the same structure as the RPA, exact exchange alone gives 2.4 eV per atom."], "on_the_method": {"uncertainty_of_the_calculation": {"formation energy": "0.03 eV per atom", "cohesive energy": "0.05 eV per atom"}}}, "run_times": {"this_calculation": ["Choice of k-meshes: 2 s on 4 vCPUs (AMD EPYC).", "VASP, r²SCAN ground state, 4 runs (3 atoms): from 8 s (5×5×5 k-mesh) to 14 s (864 k-points) on 16 vCPUs, summing to 41 s.", "VASP, RPA@r²SCAN total energy with its ground state (3 atoms, 3×3×3 k-mesh, 540 eV cutoff, all bands, 360 eV response cutoff): 2.6 min on 16 vCPUs (AMD EPYC).", "VASP, EXX@r²SCAN energy with its ground state, 2 runs (3 atoms, 3×3×3 k-mesh): 13 to 20 s each on 16 vCPUs (AMD EPYC).", "VASP, RPA@r²SCAN total energy at reduced cutoffs with its ground state, 3 runs (3 atoms, 400 eV cutoff, bands to 220 eV, 150 eV response cutoff): from 20 s (3×3×3 k-mesh) to 67 s (5×5×5 k-mesh) on 16 vCPUs (AMD EPYC), summing to 2.2 min.", "Together these used 96 vCPU-minutes."]}}